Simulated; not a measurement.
{"step": "Si–H → bare Si + H in a nearby bond, in a cell of charge +1", "site": "a dangling bond on Si, backed by three Si", "place": "0.4 Å into the Si from interface 1, the upper (001) face of Si under SiO₂", "stack": "HfO₂/SiO₂ on Si(001)", "series": ["H that leaves one passivated site, to end in a nearby bond (at H104, a dangling bond on Si, backed by three Si) in a stack of HfO₂/SiO₂ on Si(001), by the charge", "the step X–H → bare X + H in a nearby bond, in a cell of charge +1 (X is the site's own atom), at the dangling bonds in a stack of HfO₂/SiO₂ on Si(001)", "X–H → bare X + H in a nearby bond, in a cell of charge +1 (X is the site's own atom), at the dangling bond that H104 leaves in a stack of HfO₂/SiO₂ on Si(001), and in stacks of the same bonding, by the channel's share of Ge"], "model": "The clean cell has 289 atoms and is 10.9 × 10.9 Å in the plane. It repeats 16 Å of Si, 6 Å of amorphous SiO₂, 10 Å of amorphous HfO₂ and 6 Å of amorphous SiO₂, with no vacuum. The cell is a periodic stack of 16 Å of Si(001), at its own r²SCAN lattice in the plane, and 10 Å of amorphous HfO₂, of about 9.5 g/cm³, with 6 Å of amorphous SiO₂ between them on each side. The channel's two faces have 24 Si–O and 4 Si–H bonds, and 2 Si–Si between their own atoms. The film has just enough oxygen to close every shell. The learned potentials NEP89 and PET-MAD melted the film and cooled it over about 160 ps, with restraints that kept the faces' chosen bonds, the layers and a small dipole, and kept it from crystallising. It was chosen from several such quenches for a clean gap and a weak field in the channel, in r²SCAN. r²SCAN made and undid 24 defects in it, to let it settle, and relaxed its atoms and its period. A real interface has many local structures, and this is only one model.", "method": "Plane-wave PAW DFT in our DFT code, with waves that fade out about a cutoff of 510 eV and end at 561, the one k-point (¼, ¼, ¼) and 0.01 eV of Gaussian smearing. A model of springs sketched routes for this step, with its possible partners and the sides from which they meet. A learned potential followed those, and proposed 2 routes. The meta-GGA r²SCAN took a single point at each one's top, and relaxed the ends of each, with all atoms free in a fixed lattice. It ran a climbing-image nudged elastic band of five inner images on 2 of them, and the one with about the lowest top is given, with a preference for the named bonds and for low ends. The screened hybrid HSE06 then relaxed that route's ends and band again. The values in the double range-separated hybrid HISS are single points on HSE06's structures. A charge's periodic images are removed by this study's own solution of Komsa and Pasquarello's model for layered dielectrics. A band edge is the bulk's in the same functional, lined up by the potential in its layer. Every functional's start, top and end were solved with a search for lower electronic states. This is one step at one site of one model, and another mechanism can be lower. The energies have no vibrations, tunnelling or temperature.", "known_errors": "Against 10 measured activation energies of H₂'s reaction with dangling bonds and of the H's loss, with zero-point terms, HSE06 was 0.35 eV off on average (16% of their size). That missed our marks, but beat predicting no change between like cases. The others' mean misses were: HISS 0.36 eV (17%), r²SCAN 0.39 eV (18%). At the Si and Ge of a channel, its barriers counted from H₂ in the gas were on average 0.33 eV too low (21%), and its energies to free an H atom 0.48 eV too high (18%). Some of the measured barriers count from H₂ dissolved in the oxide, which could move that first error by 0.1 eV (6%) either way. Those are all in Si, SiGe, SiC or SiO₂, and no other material's, passivant's or step's energy was checked. This stack's HSE06 barrier for holes from Si into amorphous SiO₂, as a mean over its interfaces, is 0.61 eV (14%) under the median of 4 laboratories' measurements. This stack's HSE06 barrier for holes from amorphous HfO₂ into amorphous SiO₂, as a mean over its interfaces, is 0.54 eV (53%) under the median of 2 laboratories' measurements. This stack's HSE06 barrier for electrons from the valence edge of Si into amorphous SiO₂, as a mean over its interfaces, is 0.63 eV (15%) under the median of 2 laboratories' measurements. In 162 cases drawn at random, a wider search from another seed found a top over 0.1 eV lower in r²SCAN for 11, by up to 1.05 eV (65% of its barrier). In 124 cases, VASP's r²SCAN barrier on the same structures differed by 0.01 eV on average (0.9%).", "notes": ["In r²SCAN another route's end, with the products placed otherwise, lies 0.33 eV under this one's, so the barrier from there is that much higher.", "In HSE06, HISS and r²SCAN the start has a hole in the stack's own bands, or on atoms further from the site. Its energy then may depend on this thin cell, so no barrier or reaction energy uses it."], "conventions": "The reaction energy is the end's less the start's. Each is this route's own local minimum, with the reactants or the products side by side, and their lowest form can lie well under it. Atoms keep their numbers in the clean stack, but for added ones and the site's own H, which follow those, and z runs across the layers. Each near atom is given in one periodic image, so a bond may cross the cell's edge. An IAO charge is an atom's charge in our DFT code's intrinsic atomic orbitals. This thin cell's gap is wider than the bulk's, so it can hold a carrier on atoms that it would leave in a thick layer.", "bonds_in_HSE06": {"broken": ["Si82–Si90", "Si93–H290"], "formed": ["Si82–H290", "Si90–H290"]}, "reverse_barrier_eV": {"HSE06": 0.64, "HISS": 0.8, "r²SCAN": 0.57}, "eV over the neutral passivated site alone and a hole at the valence edge of Si": {"top": {"HSE06": 2.32, "HISS": 2.36, "r²SCAN": 2.4}, "end": {"HSE06": 1.68, "HISS": 1.56, "r²SCAN": 1.84}}, "paths": {"HSE06": {"distance_along_it_angstrom": [0.0, 0.84, 1.62, 2.39, 2.97, 3.49, 3.94], "uncorrected_energy_eV": [0.0, 0.27, 1.23, 2.2, 1.78, 1.58, 1.55], "lengths_angstrom": {"Si82–Si90": [2.35, 2.35, 2.38, 2.52, 2.76, 2.94, 2.97], "Si82–H290": [3.22, 2.83, 2.14, 1.59, 1.59, 1.59, 1.61], "Si90–H290": [4.09, 3.39, 2.75, 2.1, 1.68, 1.62, 1.61], "Si93–H290": [1.49, 1.49, 1.51, 2.06, 2.6, 2.93, 3.09]}}, "r²SCAN": {"distance_along_it_angstrom": [0.0, 0.84, 1.62, 2.39, 2.94, 3.47, 3.93], "uncorrected_energy_eV": [0.0, 0.26, 1.2, 2.28, 1.94, 1.73, 1.7], "lengths_angstrom": {"Si82–Si90": [2.35, 2.35, 2.39, 2.52, 2.75, 2.94, 2.99], "Si82–H290": [3.23, 2.84, 2.14, 1.59, 1.59, 1.6, 1.6], "Si90–H290": [4.09, 3.39, 2.72, 2.08, 1.69, 1.62, 1.61], "Si93–H290": [1.49, 1.49, 1.52, 2.09, 2.6, 2.94, 3.1]}}}, "hydrogen's_vibrations_in_r²SCAN": {"moving_atoms_with_all_others_held": ["H290"], "harmonic_modes_per_cm": {"start": [587, 596, 2138], "top": ["867i", 643, 1631], "end": [583, 993, 1918]}, "zero_point_energy_to_add_eV": {"barrier": {"H": -0.065, "D": -0.046}, "reverse_barrier": {"H": -0.076, "D": -0.053}, "reaction_energy": {"H": 0.011, "D": 0.008}}}, "rates": {"about": "Estimates as (kT/h) exp(−barrier/kT), with any zero-point term above, and with no entropy or tunnelling. They are for atoms that already lie as at that end, so the supply of a reactant isn't in them. A barrier under 0.15 eV has none, nor has a path with no top between its ends, or an end that is held or that lies over a dip. The isotope ratio is from the harmonic partition functions of the modes above. An error of 0.1 eV is a factor of 18 at 125 °C, and of 6 at 400 °C.", "reverse at 125 °C": {"log10_per_second": {"HSE06": 5.8, "HISS": 3.8, "r²SCAN": 6.7}, "spread_in_decades": 2.9, "rate_over_that_with_D_for_every_moving_H": 2.0}, "reverse at 400 °C": {"log10_per_second": {"HSE06": 8.9, "HISS": 7.7, "r²SCAN": 9.4}, "spread_in_decades": 1.7, "rate_over_that_with_D_for_every_moving_H": 1.6}}, "electrons_in_HSE06": {"gap of Si, eV": 1.13, "start": {"iao_charges": {"H290": -0.05, "Si93": 0.08, "Si82": -0.09, "Si90": 1.09}, "hirshfeld_spins": {"Si12": 0.02, "Si11": 0.02, "Si3": 0.02, "Si2": 0.01}}, "top": {"iao_charges": {"H290": 0.04, "Si93": 0.0, "Si82": 0.02, "Si90": 1.13}, "hirshfeld_spins": {"Si93": 0.48}, "localised orbitals over the valence edge of Si": [{"eV": 0.37, "spin": "down", "filling": 0.0, "largest_shares": {"Si93": 0.26, "H290": 0.08, "Si82": 0.07, "Si90": 0.06}}]}, "end": {"iao_charges": {"H290": -0.15, "Si93": -0.02, "Si82": 0.2, "Si90": 1.28}, "hirshfeld_spins": {"Si93": 0.58}, "localised orbitals over the valence edge of Si": [{"eV": 0.47, "spin": "down", "filling": 0.0, "largest_shares": {"Si93": 0.38, "Si82": 0.08}}]}}, "ends_in_HSE06": {"start": [{"atom": "H290", "bonds_angstrom": {"Si93": 1.489}}, {"atom": "Si93", "bonds_angstrom": {"H290": 1.489, "Si82": 2.369, "Si87": 2.379, "Si92": 2.438}, "bond_angles_degrees": [104.2, 108.7, 109.7, 109.8, 111.4, 112.8]}, {"atom": "Si82", "bonds_angstrom": {"Si90": 2.349, "Si74": 2.355, "Si77": 2.361, "Si93": 2.369}, "bond_angles_degrees": [98.9, 100.9, 107.1, 111.6, 111.7, 123.2]}, {"atom": "Si90", "bonds_angstrom": {"O101": 1.617, "O98": 1.63, "Si81": 2.317, "Si82": 2.349}, "bond_angles_degrees": [104.6, 104.9, 106.0, 109.5, 112.7, 118.7]}], "end": [{"atom": "H290", "bonds_angstrom": {"Si82": 1.605, "Si90": 1.61}, "bond_angles_degrees": [135.4]}, {"atom": "Si93", "bonds_angstrom": {"Si82": 2.333, "Si87": 2.35, "Si92": 2.426}, "bond_angles_degrees": [103.0, 106.5, 114.4]}, {"atom": "Si82", "bonds_angstrom": {"H290": 1.605, "Si93": 2.333, "Si74": 2.336, "Si77": 2.349}, "bond_angles_degrees": [92.5, 101.7, 101.8, 114.2, 115.0, 130.9]}, {"atom": "Si90", "bonds_angstrom": {"O101": 1.586, "O98": 1.595, "H290": 1.61, "Si81": 2.272}, "bond_angles_degrees": [95.8, 102.6, 111.0, 112.5, 112.6, 119.5]}]}, "near_atoms_in_HSE06_angstrom": {"start": {"H290": [1.15, -1.31, 1.3], "Si82": [0.05, 0.06, -1.4], "Si93": [0.87, -1.74, -0.1], "Si90": [-1.61, 1.27, -0.27], "O101": [-1.2, 2.09, 1.07], "O98": [-2.67, 0.14, 0.24], "Si77": [1.45, 1.48, -2.67], "Si74": [-1.26, -1.16, -2.93], "Si92": [-0.95, -3.36, -0.11], "O120": [-1.58, 0.66, 3.22], "Si119": [-1.66, 2.14, 2.62], "Si89": [-3.67, -1.07, -0.17], "Si83": [-2.56, -2.54, -1.6], "Si87": [2.77, -2.66, -1.18], "O103": [-1.74, -3.48, 1.35], "Si81": [-2.7, 2.79, -1.64], "O105": [3.94, 0.94, 1.18], "O289": [3.21, 0.27, 3.64], "Si68": [0.13, -2.61, -4.14], "Si69": [2.8, 0.11, -4.05], "Si79": [1.45, -3.96, -2.7], "O272": [-3.17, 2.75, 2.74], "Si73": [-4.06, 1.4, -2.9], "Si84": [0.02, -5.22, -1.29], "O201": [2.43, -2.05, 4.64], "H102": [-3.4, 4.55, 0.82], "Si91": [-4.18, 3.93, -0.27]}, "top, those over 0.1 Å from the start": {"H290": [0.0, 0.0, 0.0], "Si82": [0.08, 0.01, -1.59], "Si93": [0.83, -1.87, -0.3], "Si74": [-1.38, -1.22, -2.97]}, "end, those over 0.1 Å from the start": {"H290": [-0.34, 0.95, -0.62], "Si82": [0.26, -0.13, -1.64], "Si93": [0.9, -1.85, -0.2], "Si90": [-1.81, 1.44, -0.2], "O101": [-1.36, 2.2, 1.12], "O98": [-2.54, 0.06, 0.16], "Si77": [1.54, 1.49, -2.76], "Si119": [-1.7, 2.19, 2.71], "Si81": [-2.75, 2.83, -1.73], "O272": [-3.21, 2.78, 2.84]}}, "other_routes_in_r²SCAN": ["Its top lies 0.09 eV over the given one's."], "run_times": ["r²SCAN relaxation in our DFT code (289 atoms): 156 s on 16 vCPUs (AMD EPYC).", "r²SCAN single point with a search for lower states in our DFT code, 4 runs (289 atoms): 184 to 465 s each on 32 vCPUs (AMD EPYC, Intel Xeon).", "sketches of the reaction's routes from a model of springs: 3 s on 2 vCPUs (AMD EPYC).", "searches for saddles and their ends with a learned potential, and not DFT (289 atoms): 18 s on one shared H100.", "r²SCAN single point in our DFT code, 2 runs (289 atoms): 211 to 246 s each on 16 vCPUs (Intel Xeon).", "r²SCAN relaxation of a reaction's end in our DFT code, 4 runs (289 atoms): 352 to 467 s each on 16 vCPUs (AMD EPYC, Intel Xeon).", "r²SCAN elastic band in our DFT code, 2 runs (289 atoms): 1,804 to 2,247 s each on 32 vCPUs (AMD EPYC, Intel Xeon).", "HSE06 relaxation in our DFT code (289 atoms): 481 s on 32 vCPUs (AMD EPYC).", "HSE06 single point with a search for lower states in our DFT code, 4 runs (289 atoms): 66 to 88 s each on one H100.", "HSE06 relaxation of a reaction's end in our DFT code, 2 runs (289 atoms): 43 to 50 s each on one H100.", "HSE06 elastic band in our DFT code (289 atoms): 426 s on one H100.", "HISS single point with a search for lower states in our DFT code, 3 runs (289 atoms): 83 to 117 s each on one H100.", "HISS single point with a search for lower states in our DFT code (289 atoms): 100 s on one H200.", "r²SCAN displacements of hydrogen in our DFT code, 3 runs (289 atoms): 587 to 1,313 s each on 16 vCPUs (AMD EPYC, Intel Xeon, Intel Xeon Platinum 8488C)."]}